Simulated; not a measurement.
{"formula": "Cr4Pt15Cu", "space_group": "P4/mmm", "property": "relaxed structure and formation energy", "method": {"name": "r²SCAN", "program": "our DFT code", "known_error": "On magnetic metals in our tests, it missed measured formation enthalpies by 0.08 eV per atom and volumes by 2% on average. Its competing phases and elements may have used any of our builds. Put on one zero, their energies agreed within 0.13 meV per atom in nine of ten, but about one magnetic run in fifty ended in another state."}, "notes": ["A learned potential took the relaxation's first steps, and DFT finished it. No distortion of lower symmetry was looked for, except any that an order of spins or orbitals brings, so the crystal may be unstable against one.", "The values with spin–orbit coupling rest on a further run, with no atom moved and the spins started along c. All the others leave it out. In our tests on six compounds, our DFT code and VASP differed by 0.01 eV per atom on average in the coupling's effect on the formation energy.", "The hull is built from a list of measured and predicted phases of these elements, in the same method. Most of those were relaxed by a learned potential and then loosely by DFT, which in a few left the potential's cell as it was.", "In our tests the cohesive energies of 22 transition metals missed by 0.4 eV per atom on average, and a compound carries its elements' errors in proportion.", "The states at the Fermi level are averaged over about 0.1 eV.", "A label such as Cr1 counts that element's sites, in the structure's order.", "The formation energy is relative to antiferromagnetic bcc Cr, fcc Pt and fcc Cu.", "Our list of phases has no other structure of this formula, so none was compared.", "r²SCAN puts the magnetic metals Cr, Fe and Co too low in energy beside many of their compounds, so one that has been made can seem unstable, most of all where that element is among its competing phases. In our tests, the formation energies of CoSb, Co₂P, Zr₂Co, HfCo₂, FeGe, FeSi and Cr₃Si lay about 0.1 to 0.2 eV per atom above measured ones, but those of Pt's alloys with Cr or Fe (CrPt₃, FePt, FePt₃ and Fe₃Pt) lay about as far below.", "r²SCAN can give a metal moments that are too large, or that the real one lacks, and can choose the wrong order."], "values": {"formation_energy_eV_per_atom": -0.295, "energy_above_hull_meV_per_atom": 2, "cohesive_energy_eV_per_atom": 5.45, "band_gap_eV": 0.0, "states_at_fermi_level_per_eV_per_atom": 1.19, "unenhanced_sommerfeld_coefficient_mJ_per_K2_per_mol_of_atoms": 2.8, "density_g_per_cm3": 17.96, "volume_Å3_per_atom": 14.78, "magnetic_order": "antiferromagnetic", "kind_of_order_is_decided_in_this_method": true, "net_moment_μB_per_formula_unit": 0.0, "formation_energy_with_spin_orbit_eV_per_atom": -0.281, "band_gap_with_spin_orbit_eV": 0.0, "states_at_fermi_level_with_spin_orbit_per_eV_per_atom": 1.2, "dimensions_of_bonding": 3, "is_polar": false, "nearest_neighbours_Å": {"Cr–Pt": 2.74, "Pt–Cu": 2.74, "Pt–Pt": 2.74}, "neighbours": {"Cr1 and Cr2": "12 Pt at 2.74 to 2.76 Å [cuboctahedron]", "Pt1": "8 Pt at 2.74 Å and 4 Cu at 2.76 Å [cuboctahedron]", "Pt2, Pt3, Pt4 and Pt6": "8 Pt at 2.75 to 2.76 Å and 4 Cr at 2.76 Å [cuboctahedron]", "Pt5": "8 Pt (2 at 2.74, 2 at 2.75 and 4 at 2.76 Å), 2 Cu at 2.74 Å and 2 Cr at 2.74 Å [cuboctahedron]", "Cu": "12 Pt (8 at 2.74 and 4 at 2.76 Å) [cuboctahedron]"}, "shortest_distances_of_other_pairs_Å": {"Cr–Cu": 3.85, "Cr–Cr": 3.9, "Cu–Cu": 3.9}, "lowest_mixture_of_other_formulas": [{"formula": "CrPt3", "space_group": "Pm-3m", "share_of_atoms": 0.6, "formation_energy_eV_per_atom": -0.334, "structure_is_from": "the Materials Project"}, {"formula": "CrPt6Cu", "space_group": "P4/mmm", "share_of_atoms": 0.4, "formation_energy_eV_per_atom": -0.243, "structure_is_from": "Alexandria"}], "energy_above_that_mixture_meV_per_atom": 2}, "structure": {"cell": {"a": 3.899, "c": 19.446}, "sites": [["Cr", "2g", 0, 0, 0.1979], ["Cr", "2g", 0, 0, 0.3993], ["Pt", "1c", 0.5, 0.5, 0], ["Pt", "2e", 0, 0.5, 0.5], ["Pt", "2h", 0.5, 0.5, 0.1986], ["Pt", "2h", 0.5, 0.5, 0.3994], ["Pt", "4i", 0, 0.5, 0.0988], ["Pt", "4i", 0, 0.5, 0.2988], ["Cu", "1a", 0, 0, 0]], "relaxed_in": "r²SCAN", "before_relaxation": {"source": "a guess, made by putting other elements into another crystal's structure, and relaxing or resizing it with learned potentials", "space_group": "P4/mmm", "cell": {"a": 3.888, "c": 19.477}, "sites": [["Cr", "2g", 0, 0, 0.1979], ["Cr", "2g", 0, 0, 0.3995], ["Pt", "1c", 0.5, 0.5, 0], ["Pt", "2e", 0, 0.5, 0.5], ["Pt", "2h", 0.5, 0.5, 0.199], ["Pt", "2h", 0.5, 0.5, 0.3996], ["Pt", "4i", 0, 0.5, 0.0989], ["Pt", "4i", 0, 0.5, 0.299], ["Cu", "1a", 0, 0, 0]]}}, "notes_on_the_results": {"notes": ["The relaxed crystal is itself among the listed phases, one built by analogy with a form of Ni₄Pt₁₅Cu."]}, "run_times": {"relaxation_and_ground_state": ["The learned potential PET-OMat, first guess at the structure, which DFT may not use (20 atoms): 14 s on 4 vCPUs (AMD EPYC).", "Our DFT code, r²SCAN single point (20 atoms, 36 k-points, spin-polarised): 38 s on 4 vCPUs (Intel Xeon).", "Our DFT code, r²SCAN single point, 33 runs (spin-polarised): from 14 s (20 atoms, 162 k-points, light settings) to 2.9 min (40 atoms, 392 k-points) on 16 vCPUs, summing to 33 min.", "Our DFT code, r²SCAN relaxation, 3 runs (spin-polarised): from 49 s (20 atoms, 128 k-points, 5 steps) to 3.0 min (40 atoms, 98 k-points, 5 steps) on 16 vCPUs (Intel Xeon), summing to 5.0 min.", "Our DFT code, r²SCAN single point with band energies (40 atoms, 392 k-points, bands at 62 k-points, spin-polarised): 5.9 min on 16 vCPUs (Intel Xeon).", "Our DFT code, r²SCAN single point with density of states (40 atoms, 36 k-points, 288-point k-mesh for the density of states, spin-polarised): 81 s on 16 vCPUs (Intel Xeon).", "Our DFT code, r²SCAN+SOC single point with density of states (40 atoms, 36 k-points, 288-point k-mesh for the density of states): 10 min on 16 vCPUs (Intel Xeon).", "Together these used 15 vCPU-hours."]}}